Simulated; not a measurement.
{"step": "Ti(N(CH3)2)2Cl2* + SiCl3* → Ti(N(CH3)2)2Cl* + SiCl4*", "face": "C54-TiSi₂(131)", "about": "Part of a network of reactions for the thermal atomic layer deposition of TiSi2 on itself. The slab was cut from the crystal at rev-vdW-DF2's lattice (a = 4.805, b = 8.267, c = 8.541 Å), and is 7.5 Å thick, with its lowest 50% of atoms held and Si and Ti outermost. In rev-vdW-DF2 its surface energy is 10% above that of the lowest face that was tried, (111), at chemical potentials midway between those of the film's equilibria with its two neighbouring solids. In rev-vdW-DF2's tests of this slab with Cl, CO and an adatom, a finer k-mesh than the energies' moved an energy of adsorption by up to 0.01 eV (0.8%), a wider cell (where the site was the same) by 0.008 eV (0.5%), and more held layers by 0.01 eV (0.7%), where the percentages are of those energies' mean size. By rev-vdW-DF2's static energies this ending would take up more Si even at the film's Si-poor limit, so a lone fragment here binds to a face that would probably be partly covered. The film is taken to be this form of the crystal, though it may grow in another, or be amorphous.", "method": "Plane-wave PAW DFT in our DFT code. rev-vdW-DF2 made the structures and vibrations, from starts that learned potentials proposed, and r²SCAN+rVV10, optB88-vdW and RPBE are single points on those structures. optB88-vdW is close kin to rev-vdW-DF2, so their agreement shows little, and RPBE has no dispersion, so it binds large fragments too weakly. A star marks what is adsorbed. Each fragment is alone in its cell on a clean face, where a film that grows is crowded and rough. Energies are electronic, with no zero-point energy unless they say so. The slab is Ti40Si80, with its lowest 60 atoms held, in a cell of 1.84 nm² by 25 Å, with a dipole correction. Its k-mesh is 2×2 shifted for structures and 3×3 for energies, which are extrapolated from a Gaussian smearing of 0.2 eV. Each energy had a search for lower electronic states. rev-vdW-DF2's also tested for a magnet, and the other methods have spin only where it found one. Wavenumbers are with the slab held still, so by the reduced mass the stretch of a bond to one of its atoms is too low, by up to about half where that atom is much the lighter. Reactants and products are each at their lowest found, and apart, from runs that aren't among those timed here. For a metal complex that any cycle doses, a whole silane, H2, O2, O3 and N2O, that is only among the forms in which it lands from the gas. Atoms count as bonded within 1.22 times the sum of their covalent radii plus 0.1 Å, and hollows of different stacking aren't told apart.", "search": "The learned potential PET-MAD began 18 scans and 40 guesses with the bonds half made, and refined the lowest, which it also tried at 24 other places. Another learned potential climbed from 32 copies of the lowest tops. DFT tried 2 of the lowest paths, and a lower one may exist. Moves between sites and conformers are taken to be faster than the step. One calculator jumped between all these structures, which is the likely cause of any warning on its trajectory's energy.", "known_errors": ["Against 15 barriers of small molecules on Ru, Rh, Ir and NiAl, derived from measurements (three are those of functionals that match molecular beams, one of them RPBE), the mean absolute error was 0.41 eV (46% of the mean size) in rev-vdW-DF2, 0.50 (55%) in r²SCAN+rVV10, 0.35 (39%) in optB88-vdW and 0.16 (18%) in RPBE. On average rev-vdW-DF2 put the 7 from the gas 0.56 eV (77%) too low, the 5 splittings on the surface 0.29 eV (31%) too low and the 3 recombinations 0.28 eV (22%) too high. In rev-vdW-DF2, 29 differences between them of over 0.2 eV (0.87 on average) were 58% off, and 86% had the right sign. So rev-vdW-DF2 missed our pass mark (0.2 eV and 25%, with differences under 50% off and 85% right in sign). RPBE met it. Trends between faces are barely tested. No measured case had a halogen, a precursor or a large ligand, or was on Mo or a silicide.", "In all 26 whole reactions that were checked against tabulated enthalpies (of metal halides, carbonyls and RuO₄), all four methods put the way from the gaseous precursor to the film too far uphill, by a mean 1.6 to 1.9 eV a molecule (47% to 57% of the mean size). Their spread doesn't show this error, and how it's shared among the steps is unknown.", "A random 162 steps were searched again on PET-MAD alone, about three times as hard and from another seed. In rev-vdW-DF2 its top was over 0.1 eV lower (about 14% of a typical barrier) in 24, and that much higher in 11. Only 10 of the lower ones were converged saddles that lead to the products, and those were at most 0.5 eV lower.", "As a test of the program alone, VASP made r²SCAN+rVV10 single points on the same structures for 1099 steps of smaller fragments without spin. Its barriers differed from our DFT code's by a mean 0.004 eV (0.6% of their mean size), and by at most 0.03."], "outcome": "On the lowest proposed path DFT couldn't converge this step's saddle, so the barrier is only an estimate, which may be too high or too low. The top is no stationary point: DFT relaxed it with its reacting coordinates held where PET-MAD's path was highest, and with springs on any other bond within the adsorbate that was about to part. ", "reaction_energy_eV": {"rev-vdW-DF2": 1.63, "r²SCAN+rVV10": 1.5, "optB88-vdW": 1.52, "RPBE": 0.92, "range": "0.71 eV, 51% of their mean size (0.13 eV without RPBE)", "signs": "agree"}, "in_rev-vdW-DF2": {"apart": {"Ti(N(CH3)2)2Cl2*": "Ti to 3 Si and 2 Ti; N to 1 Ti; C to 1 Ti; N to 1 Si; Cl to 1 Ti", "SiCl3*": "Cl to 1 Ti (×2); Si to 1 Si and 2 Ti", "Ti(N(CH3)2)2Cl*": "Ti to 3 Si and 2 Ti; N to 1 Ti (×2)", "SiCl4*": "Cl to 1 Ti (×2)"}, "at_the_top": {"bonds_to_the_slab_Å": {"Ti1–Si(s)": [2.65, 2.75, 2.87], "Ti1–Ti(s)": [3.03, 3.17], "N6–Ti(s)": [2.13], "Cl20–Ti(s)": [2.52], "Cl21–Ti(s)": [2.58], "Si23–Si(s)": [2.38], "Cl24–Ti(s)": [2.5], "Cl25–Ti(s)": [2.64]}, "own_bonds_Å": {"Ti1–N6": 2.12, "C2–N6": 1.48, "N6–C7": 1.48, "Ti1–C11": 2.59, "Ti1–N15": 1.89, "C11–N15": 1.46, "N15–C16": 1.45, "Ti1–Cl21": 2.4, "Cl20–Si23": 2.58, "Cl22–Si23": 2.1, "Si23–Cl24": 2.25, "Si23–Cl25": 2.37}, "bader_charge_e": -1.16, "bader_charges_e": {"Ti1": 1.62, "C2": 0.29, "N6": -1.18, "C7": 0.29, "C11": 0.29, "N15": -1.09, "C16": 0.34, "Cl20": -0.64, "Cl21": -0.66, "Cl22": -0.71, "Si23": 1.54, "Cl24": -0.69, "Cl25": -0.68}, "work_function_eV": {"clean": 4.37, "with_it": 4.24}, "d_band_centre_of_the_bonded_atoms_when_clean_eV": 1.03, "largest_move_of_a_slab_atom_Å": 0.27, "wavenumbers_cm-1": "51i 45 57 58 65 73 77 82 91 109 119 128 138 146 152 163 172 177 180 188 193 198 203 212 217 221 250 276 281 292 301 315 337 340 359 411 491 505 553 879 886 1003 1035 1044 1064 1076 1095 1115 1139 1190 1234 1383 1383 1388 1408 1411 1415 1423 1429 1431 1436 1454 1465 2872 2879 2886 2891 2924 2928 2938 2941 2949 3009 3010 3032"}}, "notes": ["SiCl4* is taken as it lands from the gas, with no full bond from its Si to the slab. A form with one may be much lower, and may be the one in which it lands on another face.", "Whatever has over nine atoms other than H is in a wider cell than the rest. Each energy is taken against its own cell's clean slab.", "Past the top further bonds part, to give Ti(N(CH3)2)2Cl* + SiCl3* + Cl*, so the path doesn't end at the equation's products, and any backward rate follows only from detailed balance. ", "In rev-vdW-DF2, optB88-vdW the top lies below the reactants or the products, so the barrier is only the rise to the higher of those."], "run_times": ["a search for a fragment's poses with the learned potential PET-MAD (141 atoms): 2,223 s on 16 vCPUs (Intel Xeon).", "a search for a step's saddles with the learned potential PET-MAD (145 atoms): 2,338 s on 16 vCPUs (Intel Xeon).", "rev-vdW-DF2 search for a saddle and its ends in our DFT code, with the learned potential PET-MAD choosing the steps, 2 runs (145 atoms): 1,417 to 17,355 s each on 16 vCPUs (Intel Xeon).", "rev-vdW-DF2 relaxation of a slab in our DFT code (120 atoms): 102 s on 16 vCPUs (AMD EPYC).", "rev-vdW-DF2 single point on a slab in our DFT code, with a search for lower electronic states, 3 runs (120 to 145 atoms): 82 to 512 s each on 16 vCPUs (AMD EPYC, Intel Xeon).", "r²SCAN+rVV10 single point on a slab in our DFT code, with a search for lower electronic states, 2 runs (120 to 145 atoms): 230 to 370 s each on 16 vCPUs (AMD EPYC).", "optB88-vdW single point on a slab in our DFT code, with a search for lower electronic states, 2 runs (120 to 145 atoms): 191 to 379 s each on 16 vCPUs (Intel Xeon).", "RPBE single point on a slab in our DFT code, with a search for lower electronic states, 2 runs (120 to 145 atoms): 67 to 142 s each on 16 vCPUs (AMD EPYC).", "searches for saddles and their ends with a learned potential, and not DFT (145 atoms): 38 s on one shared H100.", "rev-vdW-DF2 force constants of an adsorbate by finite differences in our DFT code, 5 runs (145 atoms): 787 to 1,056 s each on 16 vCPUs (AMD EPYC, Intel Xeon)."]}